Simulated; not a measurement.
{"formula": "K2(H6TeO6)(SeO4)", "space_group": "C2/c", "property": "refractive index and optical absorption", "method": {"name": "r²SCAN by independent particles, moved to HSE06's gap, without excitons, local fields, phonons or spin–orbit coupling", "program": "dft", "known_error": "In our tests on 54 crystals with direct gaps over 1.2 eV, it missed the refractive index measured below the gap by 3% on average, while Abbe numbers were about a quarter too high, and absorption near the edge was often only half the measured."}, "notes": ["If p, d or f levels of Te form a band edge, spin–orbit coupling mixes them, which can brighten a weak or forbidden transition, though not one that parity forbids, and can shrink the spread between polarisations.", "The remaining notes are on the crystal's structure and ground state.", "The gap in r²SCAN is typically 20 to 30% too narrow, by our tests."], "structure": {"cell": {"a": 11.575, "b": 6.424, "c": 13.753, "beta": 105.98}, "sites": [["K", "8f", 0.1513, 0.1958, 0.6394], ["H", "8f", 0.0951, 0.4824, 0.4326], ["H", "8f", 0.1059, 0.015, 0.8927], ["H", "8f", 0.1618, 0.3009, 0.14], ["Te", "4c", 0.25, 0.25, 0], ["Se", "4e", 0, 0.2878, 0.25], ["O", "8f", 0.0342, 0.4343, 0.1629], ["O", "8f", 0.0982, 0.1113, 0.9474], ["O", "8f", 0.1175, 0.1407, 0.3001], ["O", "8f", 0.1713, 0.4834, 0.4873], ["O", "8f", 0.2326, 0.2208, 0.1353]], "relaxed_in": "r²SCAN", "starting_structure": "a calculated one from the Materials Project"}, "values": {"refractive_index_at_long_wavelengths": 1.59, "electronic_permittivity": 2.52, "refractive_index_at_589_nm": 1.6, "refractive_index_at_589_nm_by_polarisation": {"along b": 1.59, "nearly perpendicular to the ab plane": 1.6, "at 5° from a": 1.61}, "birefringence_at_long_wavelengths": 0.011, "birefringence_at_589_nm": 0.011, "abbe_number": 59, "onset_of_direct_absorption_at_1_per_μm_eV": 6.06, "onset_above_band_gap_eV": 0.35, "onset_of_direct_absorption_at_10_per_μm_eV": 6.87, "direct_absorption_at_589_nm_per_μm": 0, "efficiency_of_an_ideal_solar_cell_0.5_μm_thick_by_direct_absorption_percent": 0.0}, "ground_state": {"method": "r²SCAN", "program": "dft", "energy_above_hull_meV_per_atom": 0, "magnetic_order": "none"}, "notes_on_the_results": {"notes": ["Every transition is moved up by 1.23 eV, which makes the least direct gap 5.78 eV, as in HSE06. The band gap in HSE06 is 5.71 eV, and without phonons nothing is absorbed between the two.", "The transition across r²SCAN's least direct gap, at Γ, is weak: its Kane energy 2|p|²/m is 0.12 eV, as a mean over polarisations. That is summed over the 2 transitions within about 0.03 eV of the lowest. The first transition at that point whose mean Kane energy is 1 eV or more lies 0.65 eV higher.", "Some polarisation reaches 1 per μm at 5.95 eV, and at 6.25 eV all of them do, a spread of 0.30 eV. The first polarisation lies at 32° from c and the last at 11° from a, 85° apart.", "Up to 13 eV, the mean ε₂, smoothed by 0.1 eV, has 5 peaks, of which the lowest in energy and the most prominent are 1.5 at 7.2 eV, 2.2 at 8.4 eV, 2.6 at 10.1 eV and 3.1 at 11.6 eV.", "The onsets share the error of HSE06's gap. In our tests on crystals other than halides to which it gave 4 to 6 eV, HSE06 missed 14 measured band gaps by 0.4 eV on average, nearly always too narrow, and 28 edges of absorption by as much, either way.", "The remaining notes are on the crystal's structure and ground state.", "The crystal's relaxation began in space group Cc with 40 atoms in the primitive cell, and ended within 0.03 Å of the higher symmetry of space group C2/c."]}, "run_times": {"this_property": ["HSE06 single point with band energies (40 atoms, 15 k-points, bands at 5 k-points): 41 s on 16 vCPUs (AMD EPYC).", "r²SCAN single point with independent-particle optics (40 atoms, 50 k-points, 226 bands, k·p interpolation between the k-points): 72 s on 16 vCPUs (AMD EPYC).", "r²SCAN single point with independent-particle optics (40 atoms, 50 k-points, 1 k-point for the optics, 71 empty bands): 29 s on 16 vCPUs (AMD EPYC).", "Together these used 38 vCPU-minutes."]}}